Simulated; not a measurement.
{"formula": "Sr2MgPtO6", "space_group": "R-3", "property": "electronic permittivity and Born charges", "method": {"name": "HSE06 perturbation theory, with the ions held, on the structure from r²SCAN, in its magnetic order", "program": "dft", "known_error": "In our tests of HSE06 on 15 magnetic insulators, beside four in which it gave no value or didn't finish, the electronic permittivity was typically 6% from the measured one, and no crystal's mean error was much over 10%, except in two compounds of Eu, whose values were 20 and 51% too high, but no tested crystal had a moment on a 4d or 5d metal."}, "notes": ["HSE06, or a U, can also open a gap in a crystal that is really a metal, and an insulator's response then doesn't apply to it.", "The indices and the reflectance, at normal incidence, hold well below the gap and above the vibrations, and the polarisability is by Clausius and Mossotti's relation. A single permittivity is a mean over directions, and the single index and the reflectance follow from the mean electronic permittivity. The principal indices are listed lowest first, and the birefringence is their spread.", "Tensors have x along a and y in the plane of a and b, and a Born tensor is that of the atom at its site's listed position, with a row for each direction of the field.", "The structure's stability wasn't tested in HSE06.", "The remaining notes are on the crystal's structure and ground state.", "Without a U, r²SCAN can turn an insulating oxide or halide with moments into a metal.", "The magnetic orders were compared without spin–orbit coupling, which is strong on Pt, and can change which is lowest.", "r²SCAN can give a metal moments that are too large, or that the real one lacks, and can choose the wrong order."], "caution": "Some of these results are doubtful; see the notes after them.", "values": {"electronic_permittivity": 11.0, "refractive_index": 3.32, "principal_refractive_indices": [3.223, 3.223, 3.513], "birefringence": 0.29, "reflectance_below_the_gap": 0.289, "electronic_polarisability_Å3_per_formula_unit": 22.6, "electronic_permittivity_tensor": [[10.4, 0, 0], [0, 10.4, 0], [0, 0, 12.3]], "born_charges_e": [{"site": "Sr", "mean": 2.51, "tensor": [[2.53, 0.2, 0], [-0.2, 2.53, 0], [0, 0, 2.48]]}, {"site": "Mg", "mean": 3.94, "tensor": [[3.91, -0.2, 0], [0.2, 3.91, 0], [0, 0, 3.99]]}, {"site": "Pt", "mean": 6.48, "tensor": [[7.1, 0.63, 0], [-0.63, 7.1, 0], [0, 0, 5.23]]}, {"site": "O", "mean": -2.57, "tensor": [[-2.43, -0.66, 0.84], [-0.38, -2.93, 0.71], [0.55, 0.9, -2.36]]}]}, "structure": {"cell": {"a": 5.608, "c": 13.559}, "sites": [["Sr", "6c", 0, 0, 0.25], ["Mg", "3a", 0, 0, 0], ["Pt", "3b", 0, 0, 0.5], ["O", "18f", 0.0088, 0.4626, 0.2485]], "relaxed_in": "r²SCAN", "starting_structure": "a calculated one from the Open Quantum Materials Database"}, "ground_state": {"method": "r²SCAN", "program": "dft", "energy_above_hull_meV_per_atom": 0, "magnetic_order": "ferromagnetic", "kind_of_order_is_decided_in_this_method": false}, "notes_on_the_results": {"notes": ["The crystal has no gap in r²SCAN, and a separate run found one of 0.44 eV in HSE06. That gap is without spin–orbit coupling, which could narrow or close it.", "Where the gap without exact exchange is narrow or closed, as it is here, HSE06's electronic permittivity can be far off.", "The remaining notes are on the crystal's structure and ground state.", "The magnetic order is undecided, since the lowest states are too close to rank with confidence.", "By the formula's charges, its Pt has four 5d electrons, and in an octahedron spin–orbit coupling usually leaves such an ion with no moment (J = 0). So the real crystal may well have no moments on Pt, and no order of them. In our tests K₂OsBr₆ and Ba₂YIrO₆ kept their moments even with the coupling, though both are really non-magnetic (Warzanowski et al., doi:10.1103/PhysRevB.108.125120, 2023; and Hammerath et al., arXiv:1707.06027, 2017)."]}, "run_times": {"this_property": ["HSE06 single point (10 atoms, 4×4×4 k-mesh, spin-polarised): 23 s on 16 vCPUs (AMD EPYC).", "HSE06 DFPT permittivity and Born charges with their ground state (10 atoms, 4×4×4 k-mesh, 8×8×8 k-mesh for the field's response in a reduced basis, 10×10×10 k-mesh for the sum of the electric susceptibility, 3×3×3 k-mesh for the exact exchange in that response, spin-polarised): 23 min on 16 vCPUs (AMD EPYC).", "Together these used 6.1 vCPU-hours."]}}